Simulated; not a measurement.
{"formula": "Rh3Cu5", "space_group": "R-3m", "property": "orbital make-up of the electronic states", "method": {"name": "r²SCAN, with Löwdin's projections of the states", "program": "our DFT code", "known_error": "In our tests on 61 crystals, our DFT code and VASP agreed within 0.05 eV on a centre and 1 point on a share nine times in ten, but another choice of orbitals often changes a share by 10 to 60% of itself, and typically moves a centre by 0.1 eV, or by 0.3 for an early metal's d and 0.7 for a metal's p."}, "notes": ["Our DFT code projects the states on free atoms' orbitals, made orthogonal by Löwdin's method, and our own script averages over energy, so counts and shares are approximate.", "A shell's centre is the mean energy of the middle 80% of its filled states, over all its element's atoms, and its marks are the means around their 10% and 90% points. Its count includes its share of the bonds, so a formally empty shell has one too.", "Energies are from the Fermi level, and states are counted down to −12 eV. A shell may have gaps between its marks, so its centre is a mean and needn't be a level. Weight in a distant band can pull a mark far out, and the centre too.", "Densities of states are of both spins, and are converged to about 5%, except beside narrow peaks and in dips. Those at the Fermi level are averaged over about 0.1 eV, so beside a steep edge they take in its tail.", "The rest of the states lies in shells that aren't named, such as most elements' outer s, or in no orbital, as between the atoms. Most metals' empty p shells aren't projected on, so their neighbours' counts and shares take in part of that weight."], "caution": "The crystal's structure or ground state is in some doubt; see the notes after the results.", "values": {"filled_shells": {"Rh 4d": {"electrons_per_atom": 8.4, "centre_eV": -2.65, "lower_mark_eV": -5.1, "upper_mark_eV": -0.4}, "Cu 3d": {"electrons_per_atom": 9.7, "centre_eV": -2.74, "lower_mark_eV": -4.3, "upper_mark_eV": -1.3}}, "states_at_the_fermi_level_per_eV_per_atom": 0.84, "mean_states_per_eV_per_atom_in_ranges_from_the_fermi_level": {"−1.5 to 0 eV": 1.33, "−0.3 to 0 eV": 0.98, "0 to 0.3 eV": 0.73, "0 to 1.5 eV": 0.47}, "shares_at_the_fermi_level_percent": {"Rh 4d": 73, "Cu 3d": 17, "the rest": 10}, "states_at_the_fermi_level_per_eV_per_atom_of_its_element": {"Rh 4d": 1.64, "Cu 3d": 0.23}}, "structure": {"cell": {"a": 5.234, "c": 12.689}, "sites": [["Rh", "9d", 0.5, 0, 0.5], ["Cu", "3a", 0, 0, 0], ["Cu", "3b", 0, 0, 0.5], ["Cu", "9e", 0.5, 0, 0]], "relaxed_in": "r²SCAN", "starting_structure": "a calculated one from the Alexandria database"}, "ground_state": {"method": "r²SCAN", "program": "our DFT code", "energy_above_hull_meV_per_atom": 51, "magnetic_order": "ferromagnetic", "kind_of_order_is_decided_in_this_method": false}, "notes_on_the_results": {"notes": ["Within 1.5 eV of the Fermi level the density of states, per eV and atom and averaged over about 0.1 eV, is highest (2.14) at the lower end of that range. Within 1.5 eV of the Fermi level it is lowest (0.22) at the upper end of that range.", "The remaining notes are on the crystal's structure and ground state.", "The magnetic order is undecided, since the lowest states are too close to rank with confidence. DFT often gives a metal weak moments that the real one lacks, so this one's may not be real."]}, "run_times": {"this_property": ["Our DFT code, r²SCAN single point with density of states, 2 runs (8 atoms, 15×15×15 k-mesh for the density of states, spin-polarised): 39 s (8×8×8 k-mesh) and 60 s (13×13×13 k-mesh) on 16 vCPUs (AMD EPYC)."]}}